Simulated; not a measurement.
{"formula": "C5H6BiCl4N", "space_group": "Cc", "property": "Seebeck coefficient against doping and temperature", "of": {"carriers": "holes"}, "method": {"name": "Boltzmann equation at a constant relaxation time, on HSE06's bands with spin–orbit coupling, as our own script fitted them to its levels and r²SCAN's", "program": "The DFT code and BoltzTraP2 26.3.1", "known_error": "In our only tests with gaps over 1 eV in r²SCAN, on three oxides and TiCoSb, whose gaps reach 2.2 eV, it fell short of all 14 measured coefficients, typically by a third. Our checks add no k-points between the lines that a note describes, so a value can occasionally be off by several times what they show, above all where many bands cross near an edge, as in a supercell."}, "notes": ["Each mass is that of one parabolic band with as many holes and the same conductivity or Seebeck coefficient.", "The values without an axis are for grains of all orientations side by side. In so low a symmetry the axes are the conductivity's principal ones, which are found anew at each doping and temperature.", "While one sign of carrier conducts, the coefficient depends on how the relaxation time changes with energy, and not on its length. The second set of values has scattering in proportion to the density of states, which in doped crystals missed measurements by more, nearly always falling short, and sometimes had the wrong sign.", "The highest power factor is sought among the dopings of 10¹⁷ to 10²¹ per cm³ that give the coefficient the carriers' own sign, and leave the Fermi level within 0.5 eV of the gap.", "Doping only moves the Fermi level in the static crystal's bands, which is crude at 10²¹ per cm³. Phonon drag and polarons are left out, and whether the crystal can be so doped or so heated isn't calculated.", "The remaining notes are on the crystal's structure and ground state.", "Without spin–orbit coupling, the gap in r²SCAN+rVV10 of a compound of Pb, Bi or Po can be far wider than the real one, as it is in PbTe and Bi₂Te₃.", "With spin–orbit coupling a gap in r²SCAN+rVV10 is usually too narrow, so it needn't be nearer the real one than the gap without."], "structure": {"cell": {"a": 12.552, "b": 13.019, "c": 7.13, "beta": 118.15}, "sites": [["N", "4a", 0.0233, 0.1662, 0.0009], ["H", "4a", 0.0621, 0.2361, 0.0076], ["H", "4a", 0.0899, 0.0829, 0.5381], ["H", "4a", 0.1804, 0.0916, 0.0551], ["H", "4a", 0.2607, 0.4292, 0.4264], ["H", "4a", 0.3659, 0.2615, 0.4535], ["H", "4a", 0.3746, 0.4076, 0.9662], ["Bi", "4a", 0.4702, 0.0855, 0.9917], ["C", "4a", 0.037, 0.014, 0.5175], ["C", "4a", 0.0888, 0.0807, 0.028], ["C", "4a", 0.353, 0.4283, 0.454], ["C", "4a", 0.4086, 0.3353, 0.4674], ["C", "4a", 0.4174, 0.4814, 0.9776], ["Cl", "4a", 0.1033, 0.4098, 0.9301], ["Cl", "4a", 0.1093, 0.2832, 0.4515], ["Cl", "4a", 0.3275, 0.0729, 0.56], ["Cl", "4a", 0.3263, 0.2183, 0.009]], "relaxed_in": "r²SCAN+rVV10", "starting_structure": "a measured one from the Crystallography Open Database"}, "values": {"net_doping_per_cm3": [1e+18, 1e+19, 1e+20, 1e+21], "seebeck_coefficient_microvolt_per_K": {"300 K": [583, 386, 198, 74], "600 K": [683, 485, 290, 116], "900 K": [726, 527, 330, 137]}, "seebeck_coefficient_with_scattering_by_density_of_states_microvolt_per_K": {"300 K": [522, 325, 140, 12], "600 K": [613, 415, 221, 57], "900 K": [668, 470, 273, 92]}, "seebeck_coefficient_by_axis_microvolt_per_K": {"best conducting": {"300 K": [584, 386, 199, 75], "600 K": [684, 486, 292, 118], "900 K": [727, 528, 331, 138]}, "second": {"300 K": [583, 386, 199, 75], "600 K": [684, 486, 292, 117], "900 K": [727, 528, 331, 138]}, "third": {"300 K": [570, 373, 182, 30], "600 K": [649, 450, 254, 76], "900 K": [694, 496, 298, 110]}}, "conductivity_over_relaxation_time_1e18_per_ohm_m_s": {"300 K": [0.02, 0.2, 1.9, 14], "600 K": [0.015, 0.15, 1.4, 11], "900 K": [0.012, 0.12, 1.1, 9.3]}, "conductivity_over_relaxation_time_by_axis_1e18_per_ohm_m_s": {"best conducting": {"300 K": [0.029, 0.29, 2.8, 20], "600 K": [0.022, 0.22, 2.2, 17], "900 K": [0.017, 0.17, 1.7, 14]}, "second": {"300 K": [0.027, 0.27, 2.6, 19], "600 K": [0.021, 0.21, 2.0, 16], "900 K": [0.016, 0.16, 1.6, 13]}, "third": {"300 K": [0.0026, 0.026, 0.24, 1.2], "600 K": [0.0016, 0.016, 0.15, 0.91], "900 K": [0.0011, 0.011, 0.1, 0.71]}}, "fermi_level_below_the_valence_band_top_eV": {"300 K": [-0.11, -0.05, 0.02, 0.14], "600 K": [-0.29, -0.17, -0.04, 0.11], "900 K": [-0.49, -0.31, -0.13, 0.08]}, "conductivity_mass_in_electron_masses": {"300 K": [1.4, 1.4, 1.5, 2.1], "600 K": [1.9, 1.9, 1.9, 2.5], "900 K": [2.4, 2.5, 2.5, 3.0]}, "seebeck_mass_in_electron_masses": {"300 K": [2.0, 2.0, 2.0, 2.5], "600 K": [2.2, 2.2, 2.2, 2.2], "900 K": [2.0, 2.0, 2.0, 1.8]}, "highest_power_factor_over_relaxation_time_1e10_W_per_m_K2_s": {"300 K": 8.1, "600 K": 18, "900 K": 20}, "doping_at_that_power_factor_per_cm3": {"300 K": 3e+20, "600 K": 5e+20, "900 K": 6e+20}, "seebeck_coefficient_at_that_power_factor_microvolt_per_K": {"300 K": 129, "600 K": 165, "900 K": 185}, "gap_of_these_bands_eV": 3.56}, "ground_state": {"method": "r²SCAN+rVV10", "program": "dft", "energy_above_hull_meV_per_atom": 131, "magnetic_order": "none"}, "notes_on_the_results": {"notes": ["The bands are r²SCAN's, corrected by a fit to HSE06's own levels at 48 k-points. Near the edges the fit misses a point that is left out of it by about 10 meV, on average.", "The bands have a gap of 3.56 eV, against a gap of 3.01 eV in r²SCAN with spin–orbit coupling.", "Within 0.3 eV of their top, the valence bands have maxima at the zone-boundary point k = (0, 1, 0) (one valley), at the zone-boundary point k = (1, 0, −0.5) (one valley, in one spin–orbit branch, 0.09 eV lower) and at the zone-boundary point k = (0, 1, 0) (one valley, 0.12 eV lower). Here k is in the reciprocal axes of the conventional cell. Valleys with a barrier of under 15 meV between them count as one. Where the coupling parts the spins, a valley that is named for a point may lie beside it. Where two bands cross, the interpolation can make the crossing look like a valley.", "The sums count the calculated bands' states within 1.2 eV of the band edges, with BoltzTraP2's limit on the Fermi function's argument (fd._FD_XMAX) set to 60. For the second set, our script finds the mean squared velocity at each energy in bins of 0.005 meV, on up to eight randomly shifted k-meshes.", "BoltzTraP2 interpolated the bands from 1,629 k-points that symmetry leaves distinct, and misses further points near the edges by about 1 meV. The crystal's lattice planes lie up to 8.4 Å apart, so each k-point near a band edge was put on a line of 16 across the zone, at right angles to those planes. As a check, the sums were repeated with lines of half as many, with other random shifts. That changes the given tables of Seebeck coefficients and conductivities by 1% or less, with a coefficient's size taken as at least 86 μV/K and at most 500."]}, "run_times": {"this_property": ["r²SCAN single point (34 atoms, 18 k-points): 16 s on 4 vCPUs (Intel Xeon).", "r²SCAN single point (34 atoms, 72 k-points): 17 s on 16 vCPUs (Intel Xeon).", "r²SCAN single point with band energies, 2 runs (34 atoms, 18 k-points): 16 s (bands at 18 k-points) and 18 s (bands at 68 k-points) on 16 vCPUs.", "r²SCAN+SOC single point with band energies, 6 runs (34 atoms, 18 k-points): from 15 s (bands at 5 k-points) to 2.6 min (bands at 55 k-points) on 16 vCPUs, summing to 6.1 min.", "Gaussian-process model of a hybrid's correction to the bands, 4 runs: 1 to 3 s each on 4 vCPUs (Intel Xeon), summing to 8 s.", "HSE06+SOC single point with band energies, 4 runs (34 atoms, 12 k-points, light settings): from 2.4 min to 6.8 min (both of those: bands at 12 k-points) on 32 vCPUs, summing to 22 min.", "r²SCAN+SOC single point with band energies, 16 runs (34 atoms, 18 k-points): from 3.0 min to 17 min (both of those: bands at 94 k-points) on 16 vCPUs (Intel Xeon), summing to 1.9 h.", "BoltzTraP2, band interpolation and Boltzmann transport, 2 runs (34 atoms, 20 bands): 25 s (789 irreducible k-points) and 49 s (1,629 irreducible k-points) on 4 vCPUs (AMD EPYC).", "BoltzTraP2, band interpolation and search for valleys (34 atoms, 20 bands, 128 irreducible k-points): 3 s on 4 vCPUs (AMD EPYC).", "Together these used 44 vCPU-hours."]}}